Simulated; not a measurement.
{"formula": "C5H3CoN8NaO2", "space_group": "C2/c", "property": "electric field gradients and quadrupole couplings", "method": {"name": "r²SCAN+rVV10", "program": "dft", "known_error": "In our tests on 74 crystals, none a known magnet or with a U, 83 quadrupole couplings lay typically 10% from the measured ones, but small ones can be far off, and in four salts with nearly degenerate d orbitals Fe's Mössbauer splittings were mostly 1.6 to 3 times too large."}, "notes": ["The gradients are for atoms at rest. Vzz is the tensor's principal value of largest size. A coupling is the size of eQVzz/h, for the isotope's tabulated quadrupole moment Q (Stone, IAEA, INDC(NDS)-0833, 2021). A site's number counts its element's sites in the structure's order.", "The gradients are those of the magnetic state, whose order, uneven filling of the orbitals or slight distortion can give a site a gradient or an asymmetry that the structure's symmetry forbids. Where it makes a site's atoms differ, the largest is given. An NQR line leaves out the hyperfine field of that order, which would split it.", "Our tests had no ²H, and no ¹⁴N in a molecule. Where water or a CH₃, NH₃ or NH₄ group turns, a measured coupling is an average, and can be far smaller.", "The remaining notes are on the crystal's structure and ground state.", "r²SCAN makes azides too stable beside N₂. So an azide can seem stable though the real one would release energy by giving off N₂.", "Without a U, the gap in r²SCAN+rVV10 of a compound with moments on an open d shell can be several times too narrow.", "r²SCAN+rVV10 can choose the wrong magnetic order, or give one to a crystal that really has none."], "caution": "Some of these results are doubtful; see the notes after them.", "values": {"sites": {"Na": {"Vzz_1e21_V_per_m2": -0.7, "asymmetry": 0.59, "Vzz_axis": "at 17° to its shortest bond (to O)", "isotope": "23Na", "quadrupole_coupling_size_MHz": 1.76, "highest_NQR_line_MHz": 0.929}, "Co": {"Vzz_1e21_V_per_m2": -10.2, "asymmetry": 0.3, "isotope": "59Co", "quadrupole_coupling_size_MHz": 104, "highest_NQR_line_MHz": 22.0}, "C1": {"Vzz_1e21_V_per_m2": 3.55, "asymmetry": 0.58}, "C2": {"Vzz_1e21_V_per_m2": 3.17, "asymmetry": 0.82}, "C3": {"Vzz_1e21_V_per_m2": 3.26, "asymmetry": 0.53}, "C4": {"Vzz_1e21_V_per_m2": 2.26, "asymmetry": 0.95}, "C5": {"Vzz_1e21_V_per_m2": 3.61, "asymmetry": 0.34}, "O1": {"Vzz_1e21_V_per_m2": 10.0, "asymmetry": 0.99, "isotope": "17O", "quadrupole_coupling_size_MHz": 6.22, "highest_NQR_line_MHz": 1.65}, "O2": {"Vzz_1e21_V_per_m2": -13.8, "asymmetry": 0.42, "isotope": "17O", "quadrupole_coupling_size_MHz": 8.55, "highest_NQR_line_MHz": 2.48}, "N1": {"Vzz_1e21_V_per_m2": -1.86, "asymmetry": 0.82, "isotope": "14N", "quadrupole_coupling_size_MHz": 0.921, "highest_NQR_line_MHz": 0.881}, "N2": {"Vzz_1e21_V_per_m2": -10.7, "asymmetry": 0.47, "isotope": "14N", "quadrupole_coupling_size_MHz": 5.28, "highest_NQR_line_MHz": 4.59}, "N3": {"Vzz_1e21_V_per_m2": -0.73, "asymmetry": 0.07, "isotope": "14N", "quadrupole_coupling_size_MHz": 0.361, "highest_NQR_line_MHz": 0.277}, "N4": {"Vzz_1e21_V_per_m2": -7.51, "asymmetry": 0.42, "isotope": "14N", "quadrupole_coupling_size_MHz": 3.71, "highest_NQR_line_MHz": 3.18}, "N5": {"Vzz_1e21_V_per_m2": 7.26, "asymmetry": 0.19, "isotope": "14N", "quadrupole_coupling_size_MHz": 3.59, "highest_NQR_line_MHz": 2.86}, "N6": {"Vzz_1e21_V_per_m2": 6.32, "asymmetry": 0.09, "isotope": "14N", "quadrupole_coupling_size_MHz": 3.12, "highest_NQR_line_MHz": 2.41}, "N7": {"Vzz_1e21_V_per_m2": 1.62, "asymmetry": 0.96, "isotope": "14N", "quadrupole_coupling_size_MHz": 0.802, "highest_NQR_line_MHz": 0.793}, "N8": {"Vzz_1e21_V_per_m2": -1.15, "asymmetry": 0.48, "isotope": "14N", "quadrupole_coupling_size_MHz": 0.569, "highest_NQR_line_MHz": 0.495}, "H1": {"Vzz_1e21_V_per_m2": 2.7, "asymmetry": 0.05, "isotope": "2H", "quadrupole_coupling_size_MHz": 0.187, "highest_NQR_line_MHz": 0.142}, "H2": {"Vzz_1e21_V_per_m2": 2.8, "asymmetry": 0.06, "isotope": "2H", "quadrupole_coupling_size_MHz": 0.193, "highest_NQR_line_MHz": 0.148}, "H3": {"Vzz_1e21_V_per_m2": 2.73, "asymmetry": 0.05, "isotope": "2H", "quadrupole_coupling_size_MHz": 0.189, "highest_NQR_line_MHz": 0.144}}}, "structure": {"cell": {"a": 29.027, "b": 10.595, "c": 6.039, "beta": 96.97}, "sites": [["Na", "8f", 0.2441, 0.0773, 0.1914], ["Co", "8f", 0.1468, 0.4295, 0.7539], ["C", "8f", 0.0412, 0.1425, 0.544], ["C", "8f", 0.0627, 0.2601, 0.576], ["C", "8f", 0.1091, 0.0448, 0.6661], ["C", "8f", 0.1308, 0.1608, 0.7011], ["C", "8f", 0.1806, 0.1762, 0.7944], ["O", "8f", 0.1936, 0.2902, 0.8274], ["O", "8f", 0.2054, 0.0818, 0.8371], ["N", "8f", 0.0396, 0.3568, 0.0655], ["N", "8f", 0.0642, 0.0349, 0.5888], ["N", "8f", 0.0743, 0.4047, 0.047], ["N", "8f", 0.1074, 0.269, 0.6554], ["N", "8f", 0.1112, 0.4534, 0.0261], ["N", "8f", 0.193, 0.4399, 0.4258], ["N", "8f", 0.1922, 0.2269, 0.3175], ["N", "8f", 0.1928, 0.3319, 0.3659], ["H", "8f", 0.0047, 0.1359, 0.4812], ["H", "8f", 0.0434, 0.3464, 0.5376], ["H", "8f", 0.1288, 0.0415, 0.203]], "relaxed_in": "r²SCAN+rVV10", "starting_structure": "a measured one from the Crystallography Open Database"}, "ground_state": {"method": "r²SCAN+rVV10", "program": "dft", "energy_above_hull_meV_per_atom": 310, "magnetic_order": "antiferromagnetic", "kind_of_order_is_decided_in_this_method": false}, "notes_on_the_results": {"notes": ["Where the asymmetry is near 1, Vzz's sign and axis say little.", "The remaining notes are on the crystal's structure and ground state.", "The magnetic order is undecided, since the lowest states are too close to rank with confidence."]}, "run_times": {"this_property": ["r²SCAN+rVV10 single point with electric field gradients (80 atoms, 40 k-points, spin-polarised): 7.2 min on 16 vCPUs (Intel Xeon)."]}}